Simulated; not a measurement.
{"formula": "HgS", "space_group": "P3_221", "property": "electronic permittivity and Born charges", "method": {"name": "HSE06 perturbation theory, with the ions held, on the structure from r²SCAN+rVV10", "program": "dft", "known_error": "In our tests of HSE06 on 19 crystals without moments, the electronic permittivity was typically 2% from the measured one, and at worst 35% too low."}, "notes": ["The indices and the reflectance, at normal incidence, hold well below the gap and above the vibrations, and the polarisability is by Clausius and Mossotti's relation. A single permittivity is a mean over directions, and the single index and the reflectance follow from the mean electronic permittivity. The principal indices are listed lowest first, and the birefringence is their spread.", "Tensors have x along a and y in the plane of a and b, and a Born tensor is that of the atom at its site's listed position, with a row for each direction of the field.", "The structure's stability wasn't tested in HSE06.", "The values leave out spin–orbit coupling.", "The remaining notes are on the crystal's structure and ground state.", "The gap in r²SCAN+rVV10 is typically 20 to 30% too narrow, by our tests."], "values": {"electronic_permittivity": 7.06, "refractive_index": 2.66, "principal_refractive_indices": [2.563, 2.563, 2.835], "birefringence": 0.272, "reflectance_below_the_gap": 0.205, "electronic_polarisability_Å3_per_formula_unit": 7.61, "electronic_permittivity_tensor": [[6.57, 0, 0], [0, 6.57, 0], [0, 0, 8.04]], "born_charges_e": [{"site": "Hg", "mean": 2.06, "tensor": [[1.51, 0, 0], [0, 2.36, 0.08], [0, -0.49, 2.32]]}, {"site": "S", "mean": -2.06, "tensor": [[-1.69, 0, 0], [0, -2.17, 0.16], [0, 0.09, -2.32]]}]}, "measured": ["The measured electronic permittivity is 8.4, along c, by optical measurement below the gap (quoted by Cardona et al., arXiv:1007.2210, 2010).", "The measured electronic permittivity is 6.9, in the basal plane, by optical measurement below the gap (quoted by Cardona et al., arXiv:1007.2210, 2010).", "The measured refractive index is 2.852, for light of 10 μm polarised along c, at room temperature (quoted by Durvasula and Murarka, GACIAC HB-84-01, 1984).", "The measured refractive index is 2.602, for light of 10 μm polarised in the basal plane, at room temperature (quoted by Durvasula and Murarka, GACIAC HB-84-01, 1984).", "An index that is measured with visible or near-infrared light lies above its long-wavelength limit, and the more so the nearer the light is to the gap.", "Measured: electronic permittivity 7.9 (α, along c).", "Measured: electronic permittivity 6.25 (α, in the basal plane).", "Measured: refractive index 2.854 (cinnabar, at 589 nm).", "Measured: refractive index 3.058 (at 589 nm, average of principal indices).", "Measured: size of the birefringence 0.351 (cinnabar, single crystal, at 589 nm).", "Measured: size of the birefringence 0.359 (cinnabar, at 589 nm).", "Measured: size of the birefringence 0.347 (cinnabar, at 589 nm, mean value, natural mineral)."], "structure": {"cell": {"a": 4.161, "c": 9.533}, "sites": [["Hg", "3a", 0.277, 0, "2/3"], ["S", "3b", 0.5075, 0, "1/6"]], "relaxed_in": "r²SCAN+rVV10", "starting_structure": "a measured one from the Crystallography Open Database"}, "ground_state": {"method": "r²SCAN+rVV10", "program": "dft", "energy_above_hull_meV_per_atom": 0, "magnetic_order": "none"}, "notes_on_the_results": {"notes": ["The field's k-mesh was a little too coarse. So the response is corrected by two thirds of the change that r²SCAN shows from that mesh to a converged one, since HSE06's electronic permittivity changed by about that share in our tests. Uncorrected, its mean is 6.98."]}, "run_times": {"this_property": ["HSE06 single point (6 atoms, 36 k-points): 9 s on 16 vCPUs (AMD EPYC).", "HSE06 DFPT permittivity and Born charges with their ground state, 2 runs (6 atoms): 6.1 min (36 k-points) and 8.0 min (144 k-points) on 16 vCPUs (AMD EPYC).", "r²SCAN DFPT permittivity and Born charges with their ground state, 2 runs (6 atoms, 144 k-points): 2.8 min and 6.3 min (192-point k-mesh for the field's response in a reduced basis) on 4 vCPUs (Intel Xeon).", "Together these used 4.4 vCPU-hours."]}}